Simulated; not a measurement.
{"formula": "Cr3Ti(PO4)6", "space_group": "P1", "property": "orbital make-up of the electronic states", "method": {"name": "r²SCAN+U (U = 1 eV on Cr and 1.4 eV on Ti), with Löwdin's projections of the states", "program": "our DFT code", "known_error": "In our tests on eleven compounds of Cr to Ni, VASP's U, which acts on other orbitals than our DFT code's, gave the d states 1 to 9 points more of the valence edge, in one made the lowest empty state another band's, and moved the d states' centre up by up to 0.4 eV and the anion's p down by up to 0.6 in the five where those were compared, while another choice of orbitals often changes a share by 10 to 60% of itself."}, "notes": ["Our DFT code projects the states on free atoms' orbitals, made orthogonal by Löwdin's method, and our own script averages over energy, so counts and shares are approximate.", "A shell's centre is the mean energy of the middle 80% of its filled states, over all its element's atoms, and its marks are the means around their 10% and 90% points. Its count includes its share of the bonds, so a formally empty shell has one too.", "What a shell has below the lowest energy that is counted, as in the 2s bands of N, O and F, is left out, so its count can be short.", "Energies are from the valence-band top, and states are counted down to −12 eV. A shell may have gaps between its marks, so its centre is a mean and needn't be a level. Weight in a distant band can pull a mark far out, and the centre too.", "The U lowers the filled states of the shell that it acts on and raises the empty ones, so these figures depend on its size.", "The shares of the highest filled and the lowest empty state are means over any states that are degenerate with them. Those within 0.3 eV can differ, since a flatter band nearby can outweigh that state.", "The rest of the states lies in shells that aren't named, such as most elements' outer s, or in no orbital, as between the atoms. Most metals' empty p shells aren't projected on, so their neighbours' counts and shares take in part of that weight.", "The remaining notes are on the crystal's structure and ground state.", "r²SCAN+U can choose the wrong magnetic order, or give one to a crystal that really has none.", "With a U, an order of the d orbitals can distort a crystal far more than it really does."], "caution": "The crystal's structure or ground state is in some doubt; see the notes after the results.", "values": {"filled_shells": {"Cr 3d": {"electrons_per_atom": 3.9, "centre_eV": -3.71, "lower_mark_eV": -7.2, "upper_mark_eV": -0.5}, "Ti 3d": {"electrons_per_atom": 1.9, "centre_eV": -4.13, "lower_mark_eV": -7.2, "upper_mark_eV": -1.4}, "P 3p": {"electrons_per_atom": 1.0, "centre_eV": -5.39, "lower_mark_eV": -6.8, "upper_mark_eV": -2.3}, "O 2p": {"electrons_per_atom": 4.9, "centre_eV": -3.21, "lower_mark_eV": -6.9, "upper_mark_eV": -0.7}}, "shares_within_0.3_eV_of_the_valence_band_top_percent": {"O 2p": 70, "Cr 3d": 26, "P 3p": 1, "the rest": 3}, "shares_within_0.3_eV_of_the_conduction_band_bottom_percent": {"O 2p": 53, "Cr 3d": 42, "P 3p": 1, "the rest": 3}, "shares_of_the_highest_filled_state_percent": {"O 2p": 70, "Cr 3d": 26, "P 3p": 1, "the rest": 3}, "shares_of_the_lowest_empty_state_percent": {"O 2p": 49, "Cr 3d": 45, "P 3p": 2, "Ti 3d": 1, "the rest": 4}, "other_spins_edge_below_the_valence_band_top_eV": 0.33, "other_spins_edge_above_the_conduction_band_bottom_eV": 1.82, "top_and_bottom_have_opposite_spins": false}, "structure": {"cell": {"a": 8.248, "b": 8.262, "c": 8.586, "alpha": 118.35, "beta": 90.34, "gamma": 119.78}, "sites": [["Cr", "1a", 0, 0, 0], ["Cr", "1a", 0.2189, 0.4371, 0.6523], ["Cr", "1a", 0.7203, 0.4444, 0.1627], ["Ti", "1a", 0.5037, 0.0067, 0.5069], ["P", "1a", 0.102, 0.9402, 0.3344], ["P", "1a", 0.3265, 0.9405, 0.8319], ["P", "1a", 0.3935, 0.4976, 0.3352], ["P", "1a", 0.6131, 0.5067, 0.8287], ["P", "1a", 0.8381, 0.23, 0.3302], ["P", "1a", 0.8933, 0.2244, 0.8343], ["O", "1a", 0.0385, 0.4017, 0.485], ["O", "1a", 0.0409, 0.915, 0.1496], ["O", "1a", 0.0477, 0.3945, 0.8], ["O", "1a", 0.09, 0.1197, 0.4946], ["O", "1a", 0.1222, 0.8875, 0.8503], ["O", "1a", 0.237, 0.2822, 0.1553], ["O", "1a", 0.3057, 0.9837, 0.3603], ["O", "1a", 0.3357, 0.7475, 0.8009], ["O", "1a", 0.341, 0.9656, 0.6676], ["O", "1a", 0.386, 0.689, 0.3616], ["O", "1a", 0.3905, 0.4782, 0.5021], ["O", "1a", 0.4035, 0.4524, 0.7947], ["O", "1a", 0.4874, 0.1525, 0.0139], ["O", "1a", 0.5949, 0.5449, 0.3063], ["O", "1a", 0.623, 0.3257, 0.6685], ["O", "1a", 0.6684, 0.5301, 0.012], ["O", "1a", 0.6847, 0.0653, 0.3712], ["O", "1a", 0.7, 0.0454, 0.6759], ["O", "1a", 0.7597, 0.728, 0.8492], ["O", "1a", 0.7683, 0.3635, 0.3157], ["O", "1a", 0.8586, 0.0972, 0.1433], ["O", "1a", 0.8601, 0.3527, 0.0167], ["O", "1a", 0.9561, 0.7203, 0.3166], ["O", "1a", 0.9704, 0.0995, 0.8607]], "relaxed_in": "r²SCAN+U (U = 1 eV on Cr and 1.4 eV on Ti)", "starting_structure": "a calculated one from the Alexandria database"}, "ground_state": {"method": "r²SCAN+U", "program": "our DFT code", "energy_above_hull_meV_per_atom": 75, "magnetic_order": "ferromagnetic"}, "notes_on_the_results": {"notes": ["The remaining notes are on the crystal's structure and ground state.", "The crystal's relaxation moved far from the starting structure.", "The crystal's relaxation began in space group R3 with 34 atoms in the primitive cell, and didn't keep that symmetry.", "The electrons with a U may settle in several states, and this is the lowest that a search found in this cell.", "In our tests on oxides of tetravalent or pentavalent Cr, so narrow a gap in r²SCAN with a U was typically a quarter of HSE06's. So it may be several times too narrow, though the only one that we could set against measurement was too wide."]}, "run_times": {"this_property": ["Our DFT code, r²SCAN+U single point with density of states (34 atoms, 100 k-points, 640-point k-mesh for the density of states, spin-polarised): 10 min on 16 vCPUs (AMD EPYC)."]}}